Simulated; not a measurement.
{"formula": "K2PrBr5", "space_group": "Pnma", "property": "lattice thermal conductivity", "of": {"temperature_K": 300}, "method": {"name": "the phonons' Boltzmann equation with three-phonon, four-phonon and isotope scattering, and wave-like tunnelling between branches, on forces from r²SCAN+rVV10", "program": "Our DFT code, phono3py 4.13 and FourPhonon 1.3, with our own scripts for the force constants", "known_error": "In our test of r²SCAN near 300 K on 7 crystals with such strongly damped phonons, it was typically a factor of 1.4 from the measured value, and mostly too low."}, "notes": ["The crystal is taken as perfectly ordered, and any mixing of its elements on one kind of site, as in a solid solution, would usually lower the conductivity, and greatly if their masses differ widely.", "The conductivity is a mean over directions, for the perfect lattice as it is at 0 K, whether or not that survives to this temperature.", "The force constants were fitted to the forces in 46 randomly displaced supercells, with Born charges found by perturbation theory in our DFT code with r²SCAN.", "The strongest bonds set the cubic forces' share, which says little of a loosely held atom.", "The carriers' medians are weighted by the heat that each mode carries, and that of the free path needn't be the product of the other two. These medians follow whichever modes still carry the heat, so more scattering can raise them.", "Branches are counted from the lowest at each wavevector.", "The phonons' mesh has 175 wavevectors, and a listed mode's share of the heat is that of all its equivalent wavevectors together. The modes nearest Γ also stand for the longer waves that the mesh misses, so their shares, and those of the lowest frequencies, depend on the mesh.", "Tunnelling between branches is in the conductivity, and is left out of the shares of the heat and of the medians.", "The 4f levels of Pr, which scatter phonons and hold heat in a real crystal, are left out.", "An element's sites are numbered in the order in which the structure lists them.", "Wavevectors q are in the reciprocal axes of the conventional cell.", "Our tests of these vibrations against measurement had no crystal with a partly filled 4f shell in the core.", "The remaining notes are on the crystal's structure and ground state.", "Pr is calculated as trivalent, with its 4f electrons held in the core, so their moment and levels are left out. Its PAW file is pslibrary's, regenerated with an added f projector that was set by agreement with VASP.", "The gap in r²SCAN+rVV10 is usually too narrow, but the 4f levels that are left out, above all Pr's and Tb's, can really lie inside a wide gap, and make the real one narrower still."], "caution": "Some of these results are doubtful; see the notes after them.", "structure": {"cell": {"a": 13.174, "b": 9.166, "c": 8.355}, "sites": [["K", "8d", 0.172, 0.0054, 0.0572], ["Pr", "4c", 0.0074, 0.25, 0.5816], ["Br", "4c", 0.0053, 0.25, 0.9378], ["Br", "4c", 0.1855, 0.25, 0.3684], ["Br", "4c", 0.2886, 0.25, 0.8345], ["Br", "8d", 0.0787, 0.5464, 0.6721]], "relaxed_in": "r²SCAN+rVV10", "starting_structure": "a calculated one from the Materials Project"}, "values": {"conductivity_W_per_m_K": 0.58, "conductivity_by_axis_W_per_m_K": {"a": 0.5, "b": 0.73, "c": 0.51}, "isotopically_pure_conductivity_W_per_m_K": 0.58, "conductivity_in_100_nm_grains_W_per_m_K": 0.51, "conductivity_by_axis_within_one_100_nm_grain_W_per_m_K": {"a": 0.42, "b": 0.66, "c": 0.45}, "frequency_below_which_heat_is_carried_in_100_nm_grains_cm-1": {"50%": 28, "90%": 96}, "percent_of_heat_by_the_lowest_three_branches_in_100_nm_grains": 62, "lattice_thermal_diffusivity_mm2_per_s": 0.45, "isochoric_heat_capacity_MJ_per_m3_K": 1.28, "heat_carriers": {"median_free_path_nm": 12, "median_speed_km_per_s": 1.5, "median_lifetime_ps": 7.1, "percent_of_heat_capacity_that_carries_half_the_heat": 0.64}, "frequency_below_which_heat_is_carried_cm-1": {"50%": 24, "90%": 85}, "percent_of_heat_by_frequency_cm-1": {"0 to 20": 38, "20 to 40": 39, "40 to 60": 7, "60 to 80": 5, "80 to 100": 3, "100 to 120": 1, "120 to 140": 2, "140 to 160": 2, "over 160": 3}, "percent_of_heat_by_branch": {"1": 27, "2": 21, "3": 21, "4": 4, "5": 4, "6": 2, "7 to 96": 23}, "modes_that_carry_the_most_heat": [{"branch": 3, "at": "q = (1/5, 0, 0)", "equivalent_wavevectors": 2, "frequency_cm-1": 14, "speed_km_per_s": 2.5, "lifetime_ps": 31, "percent_of_heat": 3.5}, {"branch": 3, "at": "q = (0, 1/5, 0)", "equivalent_wavevectors": 2, "frequency_cm-1": 24, "speed_km_per_s": 3.0, "lifetime_ps": 13, "percent_of_heat": 3.4}, {"branch": 1, "at": "q = (1/5, 1/5, 1/7)", "equivalent_wavevectors": 8, "frequency_cm-1": 16, "speed_km_per_s": 1.4, "lifetime_ps": 22, "percent_of_heat": 3.1}, {"branch": 1, "at": "q = (1/5, 0, 0)", "equivalent_wavevectors": 2, "frequency_cm-1": 7, "speed_km_per_s": 1.5, "lifetime_ps": 77, "percent_of_heat": 2.9}, {"branch": 3, "at": "q = (1/5, 0, 1/7)", "equivalent_wavevectors": 4, "frequency_cm-1": 20, "speed_km_per_s": 2.5, "lifetime_ps": 13, "percent_of_heat": 2.8}, {"branch": 3, "at": "q = (0, 0, 1/7)", "equivalent_wavevectors": 2, "frequency_cm-1": 16, "speed_km_per_s": 2.8, "lifetime_ps": 16, "percent_of_heat": 2.6}, {"branch": 2, "at": "q = (0, 1/5, 1/7)", "equivalent_wavevectors": 4, "frequency_cm-1": 15, "speed_km_per_s": 1.6, "lifetime_ps": 22, "percent_of_heat": 2.4}, {"branch": 1, "at": "q = (0, 0, 1/7)", "equivalent_wavevectors": 2, "frequency_cm-1": 8, "speed_km_per_s": 1.4, "lifetime_ps": 58, "percent_of_heat": 2.4}], "heat_capacity_weighted_anharmonic_linewidth_percent_of_frequency": 4.8, "cubic_forces_at_classical_thermal_displacements_percent_of_harmonic": 24, "four_phonon_percent_of_heat_carrying_phonons_scattering": 11, "tunnelling_percent_of_conductivity": 33}, "ground_state": {"method": "r²SCAN+rVV10", "program": "our DFT code", "energy_above_hull_meV_per_atom": 0, "magnetic_order_without_4f_moments": "none"}, "notes_on_the_results": {"notes": ["The conductivity would be 9% higher without four-phonon scattering, and unchanged in the relaxation-time approximation.", "Our own correction for the longest sound waves, which phono3py's mesh samples poorly, gives 11% of the conductivity.", "The grains' walls are taken to scatter every phonon. The conductivity in grains includes 0.19 W/(m K) of tunnelling, which was calculated again with the walls' scattering added to the modes' widths. The values by axis within one grain include tunnelling.", "Tunnelling isn't calculated again for the mean values without four-phonon scattering and with one isotope of each element, but is held at 0.19 W/(m K).", "By the fitted force constants, the lowest optical mode at Γ is 34 cm⁻¹, moving the atoms mostly along c, with 65% of its kinetic energy on Br (35% on Br4 and 19% on Br1) and 32% on Pr; and the lowest mode of the waves that double the cell, at q = (1/2, 0, 0), is 18 cm⁻¹, moving the atoms mostly along c, with 64% of its kinetic energy on Br (27% on Br4 and 13% on Br1), 23% on Pr and 13% on K. Under 40 cm⁻¹ the fit can be off by tens of cm⁻¹, and can hide a weak instability. A mode can be low because its atoms are heavy, so these shares needn't show which atom is held most loosely.", "At 300 K its phonons are strongly damped. Heat then also shifts their frequencies, which is left out, and can change the value by a third or more.", "A separate calculation of its harmonic spectrum, by frozen waves, found no imaginary mode at its own wavevectors."]}, "run_times": {"this_property": ["Drawing of randomly displaced supercells: 2 s on 4 vCPUs (AMD EPYC).", "Our DFT code, r²SCAN+rVV10 single point, 50 runs: from 10 s (128 atoms, 1 k-point) to 52 s (160 atoms, 2 k-points) on 16 vCPUs, summing to 21 min.", "Our DFT code, r²SCAN DFPT permittivity and Born charges with their ground state (32 atoms, 12 k-points, 48-point k-mesh for the field's response in a reduced basis): 11 min on 16 vCPUs (AMD EPYC).", "phono3py and FourPhonon, phonon Boltzmann transport with three-phonon scattering and randomly sampled four-phonon processes, after a fit of force constants to given forces (32 atoms, 175 three-phonon q-points): 6.8 min on 16 vCPUs (AMD EPYC).", "Together these used 10 vCPU-hours."]}}